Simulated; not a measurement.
{"formula": "Ti3Tc2Ag", "space_group": "P4/mmm", "property": "electric field gradients and quadrupole couplings", "method": {"name": "r²SCAN", "program": "dft", "known_error": "In our tests on 74 crystals, 83 quadrupole couplings of various elements lay typically 10% from the measured ones, and within 25% four times in five, though small ones can be far off."}, "notes": ["The gradients are for atoms at rest. Vzz is the tensor's principal value of largest size. A coupling is the size of eQVzz/h, for the isotope's tabulated quadrupole moment Q (Stone, IAEA, INDC(NDS)-0833, 2021). A site's number counts its element's sites in the structure's order."], "caution": "Some of these results are doubtful; see the notes after them.", "structure": {"cell": {"a": 3.134, "c": 9.558}, "sites": [["Ti", "1a", 0, 0, 0], ["Ti", "2g", 0, 0, 0.3082], ["Tc", "2h", 0.5, 0.5, 0.1647], ["Ag", "1d", 0.5, 0.5, 0.5]], "relaxed_in": "r²SCAN", "starting_structure": "a calculated one from the Open Quantum Materials Database"}, "values": {"sites": {"Ti1": {"Vzz_1e21_V_per_m2": -1.22, "asymmetry": 0.0, "Vzz_axis": "along c (towards a neighbouring Ti)", "isotope": "49Ti", "quadrupole_coupling_size_MHz": 7.28, "highest_NQR_line_MHz": 1.56}, "Ti2": {"Vzz_1e21_V_per_m2": 2.48, "asymmetry": 0.0, "Vzz_axis": "along c", "isotope": "49Ti", "quadrupole_coupling_size_MHz": 14.8, "highest_NQR_line_MHz": 3.18}, "Tc": {"Vzz_1e21_V_per_m2": 4.88, "asymmetry": 0.0, "isotope": "99Tc", "quadrupole_coupling_size_MHz": 15.2, "highest_NQR_line_MHz": 2.54}, "Ag": {"Vzz_1e21_V_per_m2": -8.86, "asymmetry": 0.0}}}, "ground_state": {"method": "r²SCAN", "program": "dft", "energy_above_hull_meV_per_atom": 0, "magnetic_order": "none"}, "notes_on_the_results": {"notes": ["At Tc and Ag, a coarser mesh of k-points may change the gradient by up to a quarter, or by 0.04 × 10²¹ V/m² where it is small."]}, "run_times": {"this_property": ["r²SCAN single point with electric field gradients (6 atoms, 4,056 k-points): 19 s on 16 vCPUs (Intel Xeon).", "r²SCAN single point with electric field gradients (6 atoms, 1,960 k-points): 56 s on 4 vCPUs (Intel Xeon).", "Together these used 8.8 vCPU-minutes."]}}